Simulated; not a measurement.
{"formula": "CoMn(PO4)2", "space_group": "P2_1/m", "property": "effective masses", "method": {"name": "r²SCAN+U without spin–orbit coupling or phonons, as the bare bands' conductivity masses, averaged over each edge's carriers at 300 K", "program": "The DFT code and BoltzTraP2 26.3.1", "known_error": "We have no test on magnets, whose masses depend strongly on the functional and the U."}, "notes": ["A carrier's mass is the harmonic mean over directions.", "The distance to the next band is the least at one k-point, among the states within 0.1 eV of the edge.", "The moments are held in their order, which a real crystal may have lost at 300 K. Another order, even of nearly the same energy, can halve or double a heavy mass.", "Values are capped at 50 mₑ. A heavier mass is only rough, and the interpolation's noise can make it far too light.", "These masses can depend strongly on the U, and with the same U two codes differed by a quarter in one of our tests. Real carriers in such a crystal may hop as small polarons, which are left out.", "The remaining notes are on the crystal's structure and ground state.", "In our tests on oxides, the gap in r²SCAN with a U missed measured ones by 0.5 eV on average, and was about as often too wide as too narrow.", "r²SCAN+U can choose the wrong magnetic order, or give one to a crystal that really has none."], "caution": "Some of these results are doubtful; see the notes after them.", "structure": {"cell": {"a": 4.738, "b": 5.809, "c": 9.732, "beta": 91.42}, "sites": [["Co", "2e", 0.0687, 0.25, 0.2803], ["Mn", "2e", 0.4264, 0.25, 0.7823], ["P", "2e", 0.6034, 0.25, 0.0934], ["P", "2e", 0.8944, 0.25, 0.5942], ["O", "2e", 0.2147, 0.25, 0.6192], ["O", "2e", 0.2889, 0.25, 0.1142], ["O", "2e", 0.6628, 0.25, 0.9395], ["O", "2e", 0.8309, 0.25, 0.4414], ["O", "4f", 0.247, 0.5421, 0.3319], ["O", "4f", 0.2411, 0.5456, 0.8334]], "relaxed_in": "r²SCAN+U (U = 2.3 eV on Co and 1.7 eV on Mn)", "starting_structure": "a calculated one from the Materials Project"}, "values": {"electron_mass_mₑ": 2.7, "electron_masses_by_direction_mₑ": {"along b": 1.2, "along a": 3.7, "along c": "over 50"}, "electron_density_of_states_mass_mₑ": 3.1, "effective_density_of_conduction_states_at_300_K_per_cm3": 1.4e+20, "distance_to_the_next_conduction_band_of_its_spin_eV": 0.0, "hole_mass_mₑ": 1.5, "hole_masses_by_direction_mₑ": {"along b": 0.6, "along a": 3.5, "along c": "over 50"}, "hole_density_of_states_mass_mₑ": 2.7, "effective_density_of_valence_states_at_300_K_per_cm3": 1.1e+20, "distance_to_the_next_valence_band_of_its_spin_eV": 0.02}, "ground_state": {"method": "r²SCAN+U", "program": "dft", "energy_above_hull_meV_per_atom": 33, "magnetic_order": "antiferromagnetic", "kind_of_order_is_decided_in_this_method": false}, "notes_on_the_results": {"notes": ["Electrons: 1.21 mₑ along b, 3.71 along a and 6400 along c, with a harmonic mean of 2.74. Their density-of-states mass, with all bands and valleys, is 3.08 mₑ. At the edge's own wavevector, the next band of its spin lies 0.16 eV higher. Among the states within 0.1 eV of the edge, that vertical distance falls to zero.", "Holes: 0.60 mₑ along b, 3.45 along a and over 100000 along c, with a harmonic mean of 1.53. Their density-of-states mass, with all bands and valleys, is 2.69 mₑ. At the edge's own wavevector, the next band of its spin lies 0.02 eV lower. Among the states within 0.1 eV of the edge, that vertical distance is no smaller.", "The gap of these bands, 0.99 eV, is well under HSE06's, 2.23, but HSE06 can overstate the gaps of such compounds, so either may be the nearer.", "The magnetic cell is twice as large as the crystal's primitive cell. That folds the bands, so the next band can be the same one, brought from another wavevector."]}, "run_times": {"this_property": ["r²SCAN+U single point with band energies, 8 runs (48 atoms, 84 k-points, spin-polarised): from 32 s (bands at 1 k-point) to 3.2 min (bands at 160 k-points) on 16 vCPUs, summing to 16 min.", "BoltzTraP2, band interpolation and Boltzmann transport (48 atoms, 16 bands, 370 irreducible k-points): 6 s on 4 vCPUs (AMD EPYC).", "Together these used 4.4 vCPU-hours."]}}